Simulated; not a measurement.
{"formula": "La3RhGa3Ge2", "space_group": "P-62m", "property": "orbital make-up of the electronic states", "method": {"name": "r²SCAN, with Löwdin's projections of the states", "program": "our DFT code", "known_error": "In our tests on 61 crystals, our DFT code and VASP agreed within 0.05 eV on a centre and 1 point on a share nine times in ten, but another choice of orbitals often changes a share by 10 to 60% of itself, and typically moves a centre by 0.1 eV, or by 0.3 for an early metal's d and 0.7 for a metal's p."}, "notes": ["Our DFT code projects the states on free atoms' orbitals, made orthogonal by Löwdin's method, and our own script averages over energy, so counts and shares are approximate.", "A shell's centre is the mean energy of the middle 80% of its filled states, over all its element's atoms, and its marks are the means around their 10% and 90% points. Its count includes its share of the bonds, so a formally empty shell has one too.", "Energies are from the Fermi level, and states are counted down to −12 eV, or −17 for La 5d, Ga 4s, Ga 4p, Ge 4s and Ge 4p. A shell may have gaps between its marks, so its centre is a mean and needn't be a level. Weight in a distant band can pull a mark far out, and the centre too.", "Densities of states are of both spins, and are converged to about 5%, except beside narrow peaks and in dips. Those at the Fermi level are averaged over about 0.1 eV, so beside a steep edge they take in its tail.", "The rest of the states lies in shells that aren't named, such as most elements' outer s, or in no orbital, as between the atoms. Most metals' empty p shells aren't projected on, so their neighbours' counts and shares take in part of that weight.", "The d shell of La is wide enough to take in part of the neighbours' states, so its weight in the filled states and at the Fermi level can be too high.", "The f shell of La is empty in the free atom, so its count is mixed in from other states, and its weight in the filled states and at the Fermi level depends much on the projection."], "structure": {"cell": {"a": 7.305, "c": 4.381}, "sites": [["La", "3f", 0.4046, 0, 0], ["Rh", "1a", 0, 0, 0], ["Ga", "3g", 0.7801, 0, 0.5], ["Ge", "2d", "1/3", "2/3", 0.5]], "relaxed_in": "r²SCAN", "starting_structure": "a calculated one from the Alexandria database"}, "values": {"filled_shells": {"La 5d": {"electrons_per_atom": 2.2, "centre_eV": -2.51, "lower_mark_eV": -7.4, "upper_mark_eV": -0.4}, "La 4f": {"electrons_per_atom": 0.2, "centre_eV": -1.83, "lower_mark_eV": -4.8, "upper_mark_eV": -0.4}, "Rh 4d": {"electrons_per_atom": 8.2, "centre_eV": -2.64, "lower_mark_eV": -4.0, "upper_mark_eV": -1.5}, "Ga 4s": {"electrons_per_atom": 1.1, "centre_eV": -6.41, "lower_mark_eV": -8.9, "upper_mark_eV": -2.6}, "Ga 4p": {"electrons_per_atom": 2.0, "centre_eV": -2.95, "lower_mark_eV": -7.6, "upper_mark_eV": -0.7}, "Ge 4s": {"electrons_per_atom": 1.3, "centre_eV": -8.3, "lower_mark_eV": -9.2, "upper_mark_eV": -5.1}, "Ge 4p": {"electrons_per_atom": 2.7, "centre_eV": -2.17, "lower_mark_eV": -4.8, "upper_mark_eV": -1.0}}, "states_at_the_fermi_level_per_eV_per_atom": 0.41, "mean_states_per_eV_per_atom_in_ranges_from_the_fermi_level": {"−1.5 to 0 eV": 0.5, "−0.3 to 0 eV": 0.36, "0 to 0.3 eV": 0.44, "0 to 1.5 eV": 0.6}, "shares_at_the_fermi_level_percent": {"La 5d": 40, "Ga 4p": 19, "Rh 4d": 16, "Ga 4s": 7, "Ge 4p": 6, "La 4f": 5, "Ge 4s": 3, "the rest": 4}, "states_at_the_fermi_level_per_eV_per_atom_of_its_element": {"La 5d": 0.5, "La 4f": 0.058, "Rh 4d": 0.6, "Ga 4s": 0.093, "Ga 4p": 0.24, "Ge 4s": 0.047, "Ge 4p": 0.12}}, "ground_state": {"method": "r²SCAN", "program": "our DFT code", "energy_above_hull_meV_per_atom": 59, "magnetic_order": "none"}, "notes_on_the_results": {"notes": ["Within 1.5 eV of the Fermi level the density of states, per eV and atom and averaged over about 0.1 eV, is highest (1.38) at the upper end of that range. Within 1.5 eV of the Fermi level it is lowest (0.30) at −0.30 eV."]}, "run_times": {"this_property": ["Our DFT code, r²SCAN single point with density of states (9 atoms, 288 k-points, 1,815-point k-mesh for the density of states): 26 s on 16 vCPUs (AMD EPYC)."]}}